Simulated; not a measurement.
{"formula": "BaZnPF", "space_group": "P4/nmm", "property": "refractive index and optical absorption", "method": {"name": "r²SCAN by independent particles, moved to HSE06's gap, without excitons, local fields, phonons or spin–orbit coupling", "program": "dft", "known_error": "In our tests on 54 crystals with direct gaps over 1.2 eV, it missed the refractive index measured below the gap by 3% on average, while Abbe numbers were about a quarter too high, and absorption near the edge was often only half the measured."}, "notes": ["The onsets share the error of HSE06's gap. In our tests on 150 semiconductors to which it gave 1 to 4 eV, HSE06 missed the measured gap by 0.3 eV on average, and was up to about 1 eV too narrow in ionic ones."], "caution": "Some of these results are doubtful; see the notes after them.", "values": {"refractive_index_at_long_wavelengths": 2.56, "electronic_permittivity": 6.55, "refractive_index_at_589_nm": 2.79, "refractive_index_at_589_nm_by_polarisation": {"across c": 2.91, "along c": 2.54}, "birefringence_at_long_wavelengths": 0.241, "birefringence_at_589_nm": 0.369, "abbe_number": null, "onset_of_direct_absorption_at_1_per_μm_eV": 2.67, "onset_above_band_gap_eV": 1.44, "onset_of_direct_absorption_at_10_per_μm_eV": 3.5, "direct_absorption_at_589_nm_per_μm": 0.19, "efficiency_of_an_ideal_solar_cell_0.5_μm_thick_by_direct_absorption_percent": 6.0}, "structure": {"origin_choice": 2, "cell": {"a": 4.142, "c": 9.497}, "sites": [["Ba", "2c", 0.25, 0.25, 0.3312], ["Zn", "2a", 0.75, 0.25, 0], ["P", "2c", 0.25, 0.25, 0.8532], ["F", "2b", 0.75, 0.25, 0.5]], "relaxed_in": "r²SCAN", "starting_structure": "a measured one from the Crystallography Open Database"}, "ground_state": {"method": "r²SCAN", "program": "dft", "energy_above_hull_meV_per_atom": 0, "magnetic_order": "none"}, "notes_on_the_results": {"notes": ["Every transition is moved up by 0.50 eV, which makes the least direct gap 1.22 eV, as in HSE06. That is also its band gap.", "The transition across r²SCAN's least direct gap, at Γ, is forbidden or nearly so: its Kane energy 2|p|²/m is under 0.01 eV. The first transition at that point whose mean Kane energy is 1 eV or more lies 1.87 eV higher.", "Direct absorption that is under 1 per μm, but can still matter in a thick piece, begins at the least direct gap of 1.22 eV.", "Some polarisation reaches 1 per μm at 2.65 eV, and at 3.32 eV all of them do, a spread of 0.67 eV. By axis, it is first reached at 2.65 eV across c and 3.32 eV along c.", "Up to 8 eV, the mean ε₂, smoothed, has peaks of 13 at 4.2 eV and 13 at 5.2 eV.", "Light of 589 nm lies above the direct gap, so the index there is the real part of a complex one, which we haven't tested and which can change fast with the wavelength. The mean index rises by 0.2191 from 656 to 486 nm, for an Abbe number of 8.2, which doesn't count, since the crystal absorbs at or near those wavelengths.", "Sunlight (AM1.5G) offers 38.8 mA/cm² above the band gap of 1.22 eV, of which a film 500 nm thick on a mirror, with no reflection at its front, absorbs 7.4. With only the radiative loss of a perfect absorber with that gap, a film's efficiency would be 6.0%.", "The remaining notes are on the crystal's structure and ground state.", "At its size, the gap in r²SCAN is typically 20 to 40% too narrow, by our tests, and can be under half the real one."]}, "run_times": {"this_property": ["HSE06 single point (8 atoms, 147 k-points): 29 s on 16 vCPUs (AMD EPYC).", "r²SCAN single point with independent-particle optics, 2 runs (8 atoms, 196 k-points): 6 s (1 k-point for the optics, 22 empty bands) and 86 s (42 empty bands) on 4 vCPUs (AMD EPYC).", "Together these used 14 vCPU-minutes."]}}